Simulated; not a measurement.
{"material": "amorphous BeHfO₃ on InGaAs₂", "family": "amorphous insulators on silicon, germanium and other cubic channels", "design": {"channel": "InGaAs2", "host": "Hf", "guest": "Be", "share": 0.5, "nitrogen": 0}, "what": "one periodic stack of amorphous BeHfO₃ and InGaAs₂(001), with two interfaces", "formula": "Be32Ga24Hf32In24As40O108", "method": "A stack is periodic, with two abrupt interfaces on InGaAs₂(001), and has no native oxide, interlayer, hydrogen or fixed charge. Both of the channel's faces end in Ga and In. The insulator has just enough extra anions to take the electrons of the faces' cut bonds. The channel is an unstrained, ordered cell of eight atoms, and not a random alloy. The insulator was melted and quenched between the faces by the learned potential PET-MAD, with every mass set to 25 u, under restraints that keep the channel whole, its back bonds free of anions, the anions apart and the film unpolarised. Then r²SCAN relaxed it for up to about eight steps at one k-point, with the channel's inner planes held, and lined up the two sides by the potentials at their atoms. The insulator's edges are medians over 6 cells of the glass alone, which PET-MAD quenched and r²SCAN relaxed. They are from PBE0 with 1/ε∞ of exact exchange, in one snapshot of PET-MAD's zero-point and 300 K vibrations. The channel's edges are HSE06's at r²SCAN's lattice, with the valence edge raised as spin–orbit coupling raises r²SCAN's. The code is our DFT code, but for the channel's lattice and spin–orbit shift and the glass's ε∞, which are VASP's.", "check_against_measurements": {"summary": "This method failed its check, against internal photoemission from one group on 12 channels and photoemission from seven groups on silicon. Between channels, a change in the insulator's conduction edge over the channel's valence edge was 0.68 eV off (root mean square), where 0.5 was allowed and predicting no change gives 0.70. A change of insulator was 0.69 eV off for electrons, against 0.64, and 0.87 for holes, against 0.92. Without silica, both were about twice as far off as predicting no change. Against internal photoemission, the conduction edges of insulators other than silica lay 0.5 eV too low on silicon, on average, and 0.5 eV too high on germanium. Barriers for holes were 0.7 eV too high on average, and Al₂O₃'s and HfO₂'s on silicon 0.9 to 2.3 eV too high. Nine of the alloy channels weren't compared, SiGe among them. The channel's gap, which the barrier for electrons subtracts, is unchecked, as are the density, the permittivity and the bonds.", "properties": {}}, "caveats": ["The potential feels no long-range field, and it sets where the ions near the interface end up, and so the interface's dipole. Melting eight pairs again in r²SCAN moved their mean barriers by up to 0.7 eV, and the standard errors leave that out.", "A stack has a gap if r²SCAN gives it over 0.3 eV at its one k-point. The others are averaged in, and the mean is unsound if they are the majority.", "By our own rule, a cell is partly crystallised if its cations' strongest Bragg peak is over half a perfect crystal's. Glassy ones have 0.15 to 0.4 of it, and some lie between.", "The hybrid's gaps of these glasses can miss those of real films by about 2 eV either way. Silica's is 9.9 eV against a measured 8.9 (Afanas'ev and Stesmans, 2000)."], "against_photoemission": "This very pair wasn't compared. In the check's HfO₂ on InGaAs₂, the insulator's conduction edge over the channel's valence edge is within 0.1 eV of one group's measured value, and the barrier for holes is 0.55 eV above what follows from that group's gap of the insulator. This design may miss by another amount.", "this_stack": {"electron_barrier_ev": 3.482, "hole_barrier_ev": 2.543, "r2scan_gap_at_one_k_point_ev": 1.467}, "mean_of_all_stacks": {"electron_barrier_ev": 3.281, "hole_barrier_ev": 2.743, "percent_with_a_gap": 100.0}, "partly_crystallised": false, "strongest_bragg_peak_of_the_cations": 0.149, "mean_atom_of_the_channel_faces": {"bonds_to_insulator_anions": 2.062, "bonds_to_insulator_cations": 0.0, "bonds_along_the_face": 0.0, "share_with_under_four_bonds": 0.0}, "largest_force_left_ev_angstrom": 0.051, "quench_ps": 14.4, "structure_from_learned_potential": {"lattice_angstrom": [[11.782, 0.0, 0.0], [0.0, 11.782, 0.0], [0.0, 0.0, 31.247]], "sites_fractional": [["Ga", 0.9893, 0.9945, 0.4745], ["In", 0.2437, 0.2762, 0.4759], ["Ga", 0.9584, 0.4645, 0.4695], ["In", 0.2648, 0.7552, 0.4871], ["Ga", 0.5274, 0.0499, 0.4684], ["In", 0.7457, 0.2481, 0.46], ["Ga", 0.5237, 0.526, 0.4697], ["In", 0.7573, 0.7656, 0.471], ["As", 0.1027, 0.3716, 0.4236], ["As", 0.3867, 0.1535, 0.4256], ["As", 0.1294, 0.8792, 0.4327], ["As", 0.379, 0.6313, 0.4289], ["As", 0.6155, 0.3871, 0.4206], ["As", 0.8912, 0.1202, 0.4219], ["As", 0.6118, 0.8854, 0.4265], ["As", 0.8871, 0.6291, 0.427], ["Ga", 0.999, 0.2463, 0.3751], ["In", 0.2562, 0.0076, 0.3807], ["Ga", 0.0097, 0.7547, 0.3803], ["In", 0.2491, 0.5019, 0.3791], ["Ga", 0.5023, 0.2585, 0.3752], ["In", 0.7497, 0.998, 0.3768], ["Ga", 0.4978, 0.753, 0.3793], ["In", 0.7563, 0.5082, 0.3761], ["As", 0.1151, 0.125, 0.3299], ["As", 0.385, 0.375, 0.3299], ["As", 0.1151, 0.625, 0.3299], ["As", 0.385, 0.875, 0.3299], ["As", 0.6151, 0.125, 0.3299], ["As", 0.885, 0.375, 0.3299], ["As", 0.6151, 0.625, 0.3299], ["As", 0.885, 0.875, 0.3299], ["Ga", 0.0, 0.0, 0.2828], ["In", 0.25, 0.25, 0.2828], ["Ga", 0.0, 0.5, 0.2828], ["In", 0.25, 0.75, 0.2828], ["Ga", 0.5, 0.0, 0.2828], ["In", 0.75, 0.25, 0.2828], ["Ga", 0.5, 0.5, 0.2828], ["In", 0.75, 0.75, 0.2828], ["As", 0.1151, 0.375, 0.2357], ["As", 0.385, 0.125, 0.2357], ["As", 0.1151, 0.875, 0.2357], ["As", 0.385, 0.625, 0.2357], ["As", 0.6151, 0.375, 0.2357], ["As", 0.885, 0.125, 0.2357], ["As", 0.6151, 0.875, 0.2357], ["As", 0.885, 0.625, 0.2357], ["Ga", 0.0, 0.25, 0.1885], ["In", 0.25, 0.0, 0.1885], ["Ga", 0.0, 0.75, 0.1885], ["In", 0.25, 0.5, 0.1885], ["Ga", 0.5, 0.25, 0.1885], ["In", 0.75, 0.0, 0.1885], ["Ga", 0.5, 0.75, 0.1885], ["In", 0.75, 0.5, 0.1885], ["As", 0.1151, 0.125, 0.1414], ["As", 0.385, 0.375, 0.1414], ["As", 0.1151, 0.625, 0.1414], ["As", 0.385, 0.875, 0.1414], ["As", 0.6151, 0.125, 0.1414], ["As", 0.885, 0.375, 0.1414], ["As", 0.6151, 0.625, 0.1414], ["As", 0.885, 0.875, 0.1414], ["Ga", 0.0007, 0.9958, 0.0961], ["In", 0.2444, 0.2567, 0.0948], ["Ga", 0.0036, 0.5039, 0.0904], ["In", 0.2491, 0.7477, 0.0933], ["Ga", 0.5028, 0.0018, 0.096], ["In", 0.751, 0.2463, 0.0958], ["Ga", 0.5035, 0.502, 0.0976], ["In", 0.7541, 0.7442, 0.0901], ["As", 0.1312, 0.3883, 0.0422], ["As", 0.3816, 0.1266, 0.0509], ["As", 0.103, 0.8664, 0.0455], ["As", 0.4017, 0.6312, 0.0509], ["As", 0.6226, 0.3834, 0.052], ["As", 0.8881, 0.1186, 0.0511], ["As", 0.6258, 0.8927, 0.0474], ["As", 0.8906, 0.6184, 0.0355], ["Ga", 0.0076, 0.2441, 0.0084], ["In", 0.24, 0.0022, 0.0082], ["Ga", 0.9915, 0.7661, 0.9865], ["In", 0.3029, 0.4967, 0.9981], ["Ga", 0.4859, 0.272, 0.012], ["In", 0.7855, 0.9847, 0.997], ["Ga", 0.496, 0.781, 0.006], ["In", 0.7803, 0.4479, 0.9958], ["O", 0.8612, 0.0607, 0.8204], ["O", 0.5253, 0.4454, 0.833], ["Be", 0.8313, 0.5853, 0.6351], ["Be", 0.2931, 0.8621, 0.7627], ["O", 0.151, 0.5747, 0.7677], ["Hf", 0.2408, 0.9507, 0.6373], ["O", 0.0167, 0.3769, 0.6781], ["Hf", 0.0785, 0.7839, 0.8726], ["O", 0.3597, 0.844, 0.9834], ["O", 0.1429, 0.5949, 0.6901], ["O", 0.0291, 0.6227, 0.8435], ["O", 0.6154, 0.6395, 0.4932], ["Hf", 0.8282, 0.9036, 0.5597], ["Be", 0.2797, 0.5765, 0.903], ["O", 0.2496, 0.1748, 0.5292], ["O", 0.2178, 0.6611, 0.8712], ["O", 0.0033, 0.3632, 0.7605], ["O", 0.2028, 0.1632, 0.8715], ["Be", 0.1863, 0.6313, 0.6457], ["Be", 0.8752, 0.3969, 0.7738], ["O", 0.8979, 0.3188, 0.9767], ["Hf", 0.6129, 0.674, 0.9029], ["Hf", 0.4985, 0.0953, 0.6663], ["Hf", 0.3531, 0.1967, 0.5821], ["O", 0.7812, 0.2475, 0.8628], ["O", 0.4423, 0.0052, 0.5134], ["O", 0.5909, 0.4181, 0.6424], ["Hf", 0.3963, 0.9624, 0.9164], ["O", 0.2866, 0.9998, 0.7668], ["O", 0.7739, 0.7473, 0.5404], ["O", 0.711, 0.4866, 0.5543], ["Hf", 0.6647, 0.1262, 0.5622], ["O", 0.3103, 0.4741, 0.8748], ["Be", 0.5856, 0.5539, 0.6385], ["O", 0.3849, 0.3686, 0.5801], ["Be", 0.6168, 0.6354, 0.72], ["O", 0.3918, 0.0096, 0.8562], ["Be", 0.8088, 0.7928, 0.9251], ["O", 0.8414, 0.078, 0.5629], ["Hf", 0.6507, 0.3596, 0.6995], ["Be", 0.3979, 0.6307, 0.6843], ["O", 0.6546, 0.1811, 0.7982], ["O", 0.0993, 0.4359, 0.6025], ["Hf", 0.3712, 0.3087, 0.7506], ["O", 0.2128, 0.8552, 0.8334], ["O", 0.3191, 0.6309, 0.6448], ["O", 0.396, 0.7783, 0.5319], ["O", 0.4046, 0.2285, 0.6464], ["O", 0.0588, 0.9769, 0.7891], ["O", 0.3606, 0.5981, 0.813], ["Hf", 0.1134, 0.1002, 0.9193], ["O", 0.8629, 0.8434, 0.9672], ["Be", 0.0005, 0.444, 0.6352], ["O", 0.4192, 0.378, 0.9732], ["Hf", 0.1408, 0.5377, 0.5523], ["O", 0.0863, 0.9682, 0.881], ["O", 0.0097, 0.2256, 0.8998], ["O", 0.066, 0.7589, 0.9348], ["O", 0.3754, 0.1551, 0.7225], ["O", 0.3956, 0.1905, 0.7989], ["O", 0.5246, 0.7499, 0.8541], ["O", 0.1127, 0.856, 0.661], ["Be", 0.9556, 0.1407, 0.5545], ["O", 0.2094, 0.253, 0.6175], ["O", 0.2686, 0.0404, 0.9439], ["O", 0.7894, 0.863, 0.626], ["O", 0.3393, 0.8415, 0.6064], ["Hf", 0.5619, 0.3839, 0.5747], ["Be", 0.7531, 0.1675, 0.6521], ["Hf", 0.5243, 0.1327, 0.837], ["Hf", 0.7888, 0.916, 0.8391], ["O", 0.7944, 0.3279, 0.7439], ["O", 0.9251, 0.9067, 0.7055], ["O", 0.3107, 0.5736, 0.5528], ["O", 0.3967, 0.7983, 0.7804], ["Hf", 0.6497, 0.7894, 0.6501], ["Be", 0.0775, 0.7503, 0.5694], ["O", 0.8855, 0.4778, 0.6151], ["O", 0.5792, 0.9279, 0.6783], ["O", 0.7359, 0.0194, 0.7403], ["Be", 0.1612, 0.0873, 0.5444], ["O", 0.947, 0.1143, 0.742], ["O", 0.8738, 0.9055, 0.4967], ["O", 0.222, 0.3659, 0.7761], ["O", 0.0411, 0.0753, 0.5235], ["Be", 0.0956, 0.3121, 0.7947], ["Be", 0.3544, 0.4469, 0.5397], ["O", 0.5678, 0.743, 0.9569], ["O", 0.1996, 0.0389, 0.5872], ["O", 0.1237, 0.6622, 0.6031], ["O", 0.9878, 0.2601, 0.5737], ["Hf", 0.6246, 0.9004, 0.7424], ["O", 0.6502, 0.1276, 0.4941], ["Hf", 0.3897, 0.6804, 0.5896], ["Be", 0.4154, 0.6603, 0.7686], ["Be", 0.6113, 0.721, 0.8143], ["Hf", 0.3537, 0.7565, 0.8417], ["Hf", 0.9097, 0.255, 0.7051], ["O", 0.5194, 0.5615, 0.5912], ["O", 0.5198, 0.22, 0.5598], ["Hf", 0.9478, 0.8149, 0.649], ["O", 0.787, 0.6651, 0.9128], ["O", 0.6835, 0.833, 0.7997], ["O", 0.8551, 0.3581, 0.4929], ["Be", 0.8584, 0.0309, 0.7144], ["O", 0.5579, 0.6453, 0.7716], ["O", 0.271, 0.3609, 0.6965], ["O", 0.125, 0.7043, 0.5258], ["Hf", 0.6514, 0.6407, 0.556], ["O", 0.7065, 0.6261, 0.626], ["Be", 0.7572, 0.151, 0.8313], ["Hf", 0.134, 0.4462, 0.7216], ["O", 0.6673, 0.0386, 0.8593], ["O", 0.482, 0.4442, 0.5172], ["Be", 0.4021, 0.0825, 0.7658], ["Hf", 0.1737, 0.524, 0.828], ["O", 0.5713, 0.2258, 0.9669], ["O", 0.5238, 0.0258, 0.7666], ["O", 0.5155, 0.2411, 0.883], ["O", 0.6906, 0.6253, 0.8374], ["Be", 0.6151, 0.1176, 0.9494], ["O", 0.7082, 0.3912, 0.9373], ["O", 0.3522, 0.8027, 0.9059], ["Hf", 0.1901, 0.0318, 0.8257], ["Hf", 0.8584, 0.3152, 0.909], ["O", 0.7387, 0.0752, 0.9431], ["Be", 0.4122, 0.4993, 0.8435], ["O", 0.6816, 0.5178, 0.7248], ["Be", 0.2882, 0.0561, 0.7129], ["Hf", 0.0832, 0.9356, 0.7264], ["O", 0.6025, 0.1896, 0.7095], ["O", 0.9857, 0.4989, 0.5268], ["O", 0.5201, 0.3868, 0.7481], ["O", 0.7281, 0.285, 0.5683], ["O", 0.6824, 0.7545, 0.7123], ["Be", 0.1044, 0.3037, 0.5959], ["O", 0.8539, 0.1084, 0.6732], ["O", 0.7798, 0.2956, 0.6633], ["O", 0.6463, 0.1235, 0.6283], ["Be", 0.9742, 0.0914, 0.7913], ["O", 0.2933, 0.6186, 0.9494], ["O", 0.8176, 0.4804, 0.8049], ["O", 0.4368, 0.0457, 0.6036], ["Be", 0.2081, 0.6631, 0.7316], ["O", 0.0738, 0.1807, 0.8105], ["O", 0.9814, 0.8362, 0.5831], ["O", 0.3447, 0.6327, 0.7281], ["O", 0.0948, 0.1318, 0.983], ["O", 0.9077, 0.6634, 0.6605], ["Be", 0.2889, 0.2919, 0.6543], ["O", 0.9096, 0.8001, 0.8559], ["O", 0.7272, 0.8709, 0.8995], ["O", 0.1665, 0.0527, 0.6941], ["Be", 0.3248, 0.7477, 0.9497], ["Be", 0.6406, 0.1242, 0.7529], ["O", 0.097, 0.3765, 0.8408], ["O", 0.5304, 0.5348, 0.9128], ["Hf", 0.5429, 0.3673, 0.9228], ["Hf", 0.4727, 0.915, 0.5634], ["O", 0.2323, 0.4158, 0.517], ["O", 0.3631, 0.9837, 0.681], ["O", 0.901, 0.4661, 0.8917], ["Be", 0.6732, 0.9922, 0.908], ["O", 0.6495, 0.9516, 0.5589], ["Hf", 0.8611, 0.3901, 0.5589], ["O", 0.5482, 0.0123, 0.9323], ["O", 0.5309, 0.6366, 0.6758], ["Hf", 0.6387, 0.4939, 0.791], ["Be", 0.0929, 0.2487, 0.8577], ["O", 0.5535, 0.7707, 0.5937], ["Hf", 0.8624, 0.5919, 0.8557], ["O", 0.1908, 0.8039, 0.7402]]}, "structure_after_r2scan": {"lattice_angstrom": [[11.782, 0.0, 0.0], [0.0, 11.782, 0.0], [0.0, 0.0, 31.247]], "sites_fractional": [["Ga", 0.9802, 0.987, 0.4742], ["In", 0.2375, 0.2688, 0.4745], ["Ga", 0.9513, 0.4584, 0.4683], ["In", 0.2544, 0.7454, 0.4864], ["Ga", 0.5198, 0.0422, 0.4673], ["In", 0.7383, 0.2407, 0.4597], ["Ga", 0.515, 0.5204, 0.4683], ["In", 0.7501, 0.7572, 0.47], ["As", 0.0972, 0.3668, 0.4227], ["As", 0.3833, 0.1511, 0.4246], ["As", 0.1238, 0.8746, 0.4326], ["As", 0.3733, 0.6287, 0.4274], ["As", 0.6113, 0.3826, 0.4201], ["As", 0.887, 0.1165, 0.4216], ["As", 0.6062, 0.8789, 0.4258], ["As", 0.8851, 0.626, 0.4264], ["Ga", 0.9944, 0.2427, 0.3747], ["In", 0.2527, 0.0039, 0.3812], ["Ga", 0.0071, 0.7527, 0.3801], ["In", 0.245, 0.4972, 0.3792], ["Ga", 0.5004, 0.2554, 0.3747], ["In", 0.7454, 0.9934, 0.3772], ["Ga", 0.4948, 0.7493, 0.3787], ["In", 0.7536, 0.5049, 0.3764], ["As", 0.1151, 0.125, 0.3299], ["As", 0.385, 0.375, 0.3299], ["As", 0.1151, 0.625, 0.3299], ["As", 0.385, 0.875, 0.3299], ["As", 0.6151, 0.125, 0.3299], ["As", 0.885, 0.375, 0.3299], ["As", 0.6151, 0.625, 0.3299], ["As", 0.885, 0.875, 0.3299], ["Ga", 0.0, 0.0, 0.2828], ["In", 0.25, 0.25, 0.2828], ["Ga", 0.0, 0.5, 0.2828], ["In", 0.25, 0.75, 0.2828], ["Ga", 0.5, 0.0, 0.2828], ["In", 0.75, 0.25, 0.2828], ["Ga", 0.5, 0.5, 0.2828], ["In", 0.75, 0.75, 0.2828], ["As", 0.1151, 0.375, 0.2357], ["As", 0.385, 0.125, 0.2357], ["As", 0.1151, 0.875, 0.2357], ["As", 0.385, 0.625, 0.2357], ["As", 0.6151, 0.375, 0.2357], ["As", 0.885, 0.125, 0.2357], ["As", 0.6151, 0.875, 0.2357], ["As", 0.885, 0.625, 0.2357], ["Ga", 0.0, 0.25, 0.1885], ["In", 0.25, 0.0, 0.1885], ["Ga", 0.0, 0.75, 0.1885], ["In", 0.25, 0.5, 0.1885], ["Ga", 0.5, 0.25, 0.1885], ["In", 0.75, 0.0, 0.1885], ["Ga", 0.5, 0.75, 0.1885], ["In", 0.75, 0.5, 0.1885], ["As", 0.1151, 0.125, 0.1414], ["As", 0.385, 0.375, 0.1414], ["As", 0.1151, 0.625, 0.1414], ["As", 0.385, 0.875, 0.1414], ["As", 0.6151, 0.125, 0.1414], ["As", 0.885, 0.375, 0.1414], ["As", 0.6151, 0.625, 0.1414], ["As", 0.885, 0.875, 0.1414], ["Ga", 0.0018, 0.9931, 0.0951], ["In", 0.2452, 0.2557, 0.0951], ["Ga", 0.004, 0.5015, 0.0903], ["In", 0.2498, 0.7469, 0.0923], ["Ga", 0.5043, 0.9983, 0.0957], ["In", 0.7516, 0.2453, 0.0954], ["Ga", 0.5046, 0.5005, 0.0969], ["In", 0.7548, 0.7423, 0.0898], ["As", 0.1302, 0.3843, 0.0417], ["As", 0.3795, 0.1209, 0.0514], ["As", 0.1012, 0.8615, 0.0434], ["As", 0.401, 0.6271, 0.0497], ["As", 0.6218, 0.3802, 0.0507], ["As", 0.8861, 0.1145, 0.0502], ["As", 0.624, 0.8868, 0.046], ["As", 0.8882, 0.6118, 0.0353], ["Ga", 0.0063, 0.2402, 0.0077], ["In", 0.2281, 0.0116, 0.008], ["Ga", 0.9864, 0.7562, 0.9846], ["In", 0.3017, 0.4897, 0.9973], ["Ga", 0.4845, 0.2639, 0.0128], ["In", 0.7838, 0.9778, 0.996], ["Ga", 0.497, 0.7714, 0.0032], ["In", 0.7798, 0.4398, 0.9936], ["O", 0.8533, 0.0469, 0.8182], ["O", 0.5136, 0.432, 0.8265], ["Be", 0.8207, 0.5735, 0.6341], ["Be", 0.2855, 0.8502, 0.7613], ["O", 0.1428, 0.5636, 0.7661], ["Hf", 0.2317, 0.9395, 0.6361], ["O", 0.0079, 0.3649, 0.6761], ["Hf", 0.0717, 0.7709, 0.8699], ["O", 0.3631, 0.8323, 0.9795], ["O", 0.1331, 0.5827, 0.6884], ["O", 0.0229, 0.6088, 0.8413], ["O", 0.6079, 0.6325, 0.4914], ["Hf", 0.8189, 0.8931, 0.5587], ["Be", 0.2723, 0.5639, 0.901], ["O", 0.242, 0.1653, 0.527], ["O", 0.2107, 0.6487, 0.8693], ["O", 0.9957, 0.35, 0.7588], ["O", 0.1975, 0.1519, 0.8696], ["Be", 0.1759, 0.6223, 0.6445], ["Be", 0.868, 0.3832, 0.7718], ["O", 0.8992, 0.3138, 0.9747], ["Hf", 0.6079, 0.6572, 0.9001], ["Hf", 0.4907, 0.0829, 0.665], ["Hf", 0.3444, 0.1853, 0.5809], ["O", 0.7778, 0.2348, 0.8603], ["O", 0.4345, 0.9952, 0.5116], ["O", 0.5839, 0.4062, 0.6392], ["Hf", 0.3935, 0.9468, 0.9181], ["O", 0.2798, 0.9879, 0.7653], ["O", 0.7665, 0.7368, 0.5387], ["O", 0.7024, 0.4763, 0.5515], ["Hf", 0.6553, 0.1152, 0.5608], ["O", 0.3036, 0.4622, 0.8724], ["Be", 0.5768, 0.5419, 0.6359], ["O", 0.3754, 0.3581, 0.5773], ["Be", 0.6064, 0.6227, 0.7175], ["O", 0.3909, 0.9953, 0.8573], ["Be", 0.799, 0.78, 0.9257], ["O", 0.8326, 0.0674, 0.5611], ["Hf", 0.6433, 0.347, 0.6966], ["Be", 0.388, 0.6163, 0.6822], ["O", 0.6465, 0.1663, 0.7967], ["O", 0.0888, 0.4261, 0.6008], ["Hf", 0.3628, 0.2966, 0.7501], ["O", 0.2063, 0.8431, 0.8305], ["O", 0.3084, 0.6194, 0.6429], ["O", 0.3849, 0.7692, 0.5304], ["O", 0.3955, 0.2165, 0.6447], ["O", 0.052, 0.9646, 0.7876], ["O", 0.3527, 0.5868, 0.8105], ["Hf", 0.1105, 0.0892, 0.9173], ["O", 0.8554, 0.832, 0.967], ["Be", 0.9909, 0.4351, 0.6341], ["O", 0.4161, 0.3677, 0.9737], ["Hf", 0.1321, 0.5275, 0.551], ["O", 0.0826, 0.9563, 0.8798], ["O", 0.004, 0.2118, 0.8981], ["O", 0.0553, 0.7474, 0.9321], ["O", 0.3663, 0.1442, 0.7212], ["O", 0.3883, 0.177, 0.7979], ["O", 0.5177, 0.7342, 0.8519], ["O", 0.1045, 0.8435, 0.6589], ["Be", 0.9472, 0.1297, 0.5539], ["O", 0.1997, 0.2432, 0.6164], ["O", 0.2651, 0.0309, 0.9428], ["O", 0.7801, 0.8502, 0.6243], ["O", 0.3307, 0.8313, 0.6053], ["Hf", 0.5522, 0.3733, 0.572], ["Be", 0.7435, 0.1533, 0.6514], ["Hf", 0.5171, 0.1198, 0.8367], ["Hf", 0.7816, 0.9023, 0.8373], ["O", 0.7861, 0.3168, 0.7413], ["O", 0.917, 0.8933, 0.7038], ["O", 0.3022, 0.5654, 0.5503], ["O", 0.391, 0.787, 0.7778], ["Hf", 0.6394, 0.7784, 0.6485], ["Be", 0.0671, 0.7394, 0.568], ["O", 0.8755, 0.4675, 0.6136], ["O", 0.5694, 0.9161, 0.6765], ["O", 0.7271, 0.0032, 0.7387], ["Be", 0.1547, 0.0778, 0.5429], ["O", 0.9394, 0.1004, 0.7402], ["O", 0.8648, 0.8966, 0.4949], ["O", 0.2138, 0.3564, 0.7753], ["O", 0.0336, 0.0655, 0.523], ["Be", 0.0868, 0.2999, 0.7934], ["Be", 0.3448, 0.4382, 0.5376], ["O", 0.5674, 0.7271, 0.9544], ["O", 0.1965, 0.0288, 0.5851], ["O", 0.1141, 0.6523, 0.6015], ["O", 0.9781, 0.2492, 0.5727], ["Hf", 0.6136, 0.8864, 0.7413], ["O", 0.6428, 0.1186, 0.4921], ["Hf", 0.3806, 0.6699, 0.5883], ["Be", 0.4076, 0.6481, 0.7665], ["Be", 0.604, 0.7069, 0.8122], ["Hf", 0.3471, 0.7446, 0.8396], ["Hf", 0.9014, 0.2414, 0.7031], ["O", 0.5102, 0.5508, 0.5888], ["O", 0.5103, 0.2088, 0.5579], ["Hf", 0.9387, 0.8022, 0.6475], ["O", 0.7818, 0.6536, 0.9106], ["O", 0.6746, 0.8197, 0.7982], ["O", 0.849, 0.3512, 0.4908], ["Be", 0.8497, 0.0172, 0.7134], ["O", 0.5498, 0.6328, 0.7689], ["O", 0.2623, 0.3476, 0.6956], ["O", 0.1141, 0.6942, 0.524], ["Hf", 0.6437, 0.6304, 0.5546], ["O", 0.6971, 0.6146, 0.6239], ["Be", 0.75, 0.1372, 0.8297], ["Hf", 0.1258, 0.4344, 0.7202], ["O", 0.6605, 0.0265, 0.8583], ["O", 0.4711, 0.4344, 0.5142], ["Be", 0.3943, 0.0718, 0.7644], ["Hf", 0.1667, 0.5098, 0.8262], ["O", 0.5657, 0.2104, 0.9678], ["O", 0.5151, 0.0143, 0.7639], ["O", 0.5114, 0.2307, 0.8822], ["O", 0.6833, 0.6114, 0.8348], ["Be", 0.6117, 0.1031, 0.9501], ["O", 0.7044, 0.3749, 0.9368], ["O", 0.3457, 0.79, 0.9033], ["Hf", 0.1827, 0.0199, 0.8242], ["Hf", 0.8533, 0.3019, 0.907], ["O", 0.7364, 0.0662, 0.9416], ["Be", 0.4039, 0.4864, 0.8404], ["O", 0.6726, 0.5057, 0.7215], ["Be", 0.2807, 0.0433, 0.7116], ["Hf", 0.0746, 0.923, 0.7251], ["O", 0.5978, 0.1751, 0.7072], ["O", 0.9766, 0.4912, 0.5256], ["O", 0.5114, 0.3717, 0.7435], ["O", 0.7192, 0.2739, 0.5633], ["O", 0.6715, 0.7416, 0.71], ["Be", 0.0935, 0.2935, 0.5957], ["O", 0.8444, 0.0935, 0.6718], ["O", 0.7729, 0.2818, 0.6607], ["O", 0.6381, 0.112, 0.6264], ["Be", 0.9665, 0.0781, 0.7896], ["O", 0.2905, 0.6063, 0.9471], ["O", 0.8123, 0.4696, 0.8018], ["O", 0.4311, 0.035, 0.6018], ["Be", 0.1995, 0.6509, 0.7302], ["O", 0.067, 0.168, 0.8086], ["O", 0.9725, 0.8261, 0.5816], ["O", 0.3361, 0.6198, 0.7261], ["O", 0.0935, 0.1283, 0.9815], ["O", 0.8979, 0.6515, 0.6591], ["Be", 0.2798, 0.2791, 0.6535], ["O", 0.9046, 0.7869, 0.8508], ["O", 0.7254, 0.8606, 0.8983], ["O", 0.1585, 0.0402, 0.6929], ["Be", 0.3244, 0.7346, 0.9474], ["Be", 0.6315, 0.1092, 0.7514], ["O", 0.0883, 0.363, 0.8394], ["O", 0.5283, 0.5162, 0.909], ["Hf", 0.5384, 0.3516, 0.9238], ["Hf", 0.4631, 0.9045, 0.5618], ["O", 0.2227, 0.4079, 0.5148], ["O", 0.3545, 0.9723, 0.6791], ["O", 0.8913, 0.4532, 0.8888], ["Be", 0.6701, 0.9808, 0.9069], ["O", 0.6409, 0.9402, 0.5562], ["Hf", 0.8522, 0.3802, 0.5576], ["O", 0.5468, 0.9975, 0.9324], ["O", 0.5205, 0.6233, 0.6731], ["Hf", 0.6323, 0.4819, 0.7877], ["Be", 0.0855, 0.2357, 0.8562], ["O", 0.5442, 0.7604, 0.5918], ["Hf", 0.8565, 0.5798, 0.8527], ["O", 0.1834, 0.7917, 0.7385]]}, "definitions": "The barrier for holes is the channel's valence edge less the insulator's, and that for electrons is the insulator's conduction edge less the channel's. By our own rule, the glass's valence edge passes over one filled level for every 20 anions, which in oxides usually puts it 0.2 to 0.7 eV under the highest, and with nitrogen can put it further. Its conduction edge passes over up to as many empty levels that are spread over fewer than ten atoms.", "run_times": ["r²SCAN and HSE06 on the channel's crystal in our DFT code (8 atoms): 279 s on 16 vCPUs (AMD EPYC).", "melt, quench and vibrations of the glass with PET-MAD, 6 runs (115 atoms): 3,082 to 3,896 s each on 4 vCPUs (AMD EPYC).", "r²SCAN relaxation of the glass in our DFT code, 6 runs (115 atoms): 161 to 520 s each on 16 vCPUs (AMD EPYC, Intel Xeon).", "levels of the glass in our DFT code, once with HSE06 and twice with dielectric-dependent PBE0, 6 runs (115 atoms): 367 to 739 s each on 16 vCPUs (AMD EPYC, Intel Xeon).", "melt and quench of the insulator on the channel with PET-MAD, 10 runs (260 atoms): 1,056 to 2,362 s each on 16 vCPUs (AMD EPYC).", "r²SCAN relaxation of the stack in our DFT code, 10 runs (260 atoms): 331 to 962 s each on 16 vCPUs (AMD EPYC, Intel Xeon)."]}